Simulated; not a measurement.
{"material": "amorphous B₅₂H₂₀C₁₄Si₁₄ at 2.063 g/cm³", "family": "covalent amorphous films", "design": {"base": "B", "second": "C", "second_percent": 14, "third": "H", "third_percent": 20, "fourth": "Si", "fourth_percent": 14, "packing": 89}, "nominal_atomic_percent": {"B": 52.0, "C": 14.0, "H": 20.0, "Si": 14.0}, "method": "One cell of this glass, which learned potentials quenched from the melt and DFT then relaxed. One cell's values scatter about the glass's. Springs hindered gas molecules from forming while it was hot, and where there is Si they also hinder any O from bonding to C or H. The density is an input. So fast a quench leaves far more dangling bonds than a real film has, and the composition may really crystallise or unmix. VASP then calculated the cells in r²SCAN+rVV10 at one k-point, without spin. A cell counts as relaxed if no force is over 0.15 eV/Å. A learned potential proposes how the ions follow a strain or a field, and directions in which it slides are pinned. That can leave one cell's modulus a fifth too high. The moduli are Voigt's averages, an upper bound. Neighbours are counted within 0.4 Å of the sum of their covalent radii but not across four-membered rings, and their means are over the atoms other than hydrogen. The mean bond length averages each kind of bond's median, and leaves out bonds to hydrogen. The formation energy is from the elements' crystals and molecules, whose runs had their own cutoff and k-meshes, with no correction. The electrons' responses are plain r²SCAN's. The spectrum is of independent electrons on a finer mesh, with the empty bands raised by HSE06's shift. The index is at 633 nm, from ε∞ in a finite field, with that spectrum's dispersion. A defect's absorption can pull a cell's index below √ε∞.", "check_against_measurements": {"summary": "Against measurements on deposited films, at their measured densities, this method's mean error, and its root-mean-square error in a change, were: Young's modulus 15% high and 31% (9 cases, and 4 with no value); index 31% high and 76% (10 cases, and 7 with no value); dielectric constant κ 4% low and 23% (13 cases, and 1 with no value). Over amorphous materials of all sorts, they were 1% high and 2% for 50 bond lengths, and 1% high and 13% for 53 coordination numbers. The index did no better than predicting no change. No formation energy or thermal conductivity was compared.", "properties": {"Young's modulus": {"bar": "missed, with an error in a change of 31%, against a bar of 22% and 143% for predicting no change", "least_change_taken_as_resolved": "37%"}, "dielectric constant κ": {"bar": "missed, with an error in a change of 23%, against a bar of 15% and 40% for predicting no change", "least_change_taken_as_resolved": "27%"}, "mean bond length": {"bar": "missed, with an error in a change of 2.7% among films, against a bar of 2% and 22% for predicting no change", "least_change_taken_as_resolved": "4%"}, "mean coordination number": {"bar": "missed, with an error in a change of 13% (15% among films), against a bar of 10% and 69% for predicting no change", "least_change_taken_as_resolved": "17%"}}, "failed": {"refractive index": "an error in a change of 76%, against a bar of 3.5% and 18% for predicting no change"}}, "atoms_in_the_cell": {"B": 59, "C": 16, "H": 23, "Si": 16}, "density_g_per_cm3": 2.063, "youngs_modulus_gpa": 155.437, "mean_coordination": 4.956, "mean_bond_length_angstrom": 1.83, "formation_energy_ev_per_atom": 0.217, "pressure_gpa": -0.985, "bulk_modulus_gpa": 95.095, "shear_modulus_gpa": 63.31, "failures": [], "structure_from_the_learned_potential": {"cubic_cell_side_angstrom": 10.159, "positions_angstrom": {"B": [[9.058, 3.628, 3.156], [5.258, 0.571, 3.028], [5.922, 8.474, 7.634], [0.414, 4.425, 4.163], [7.402, 9.5, 8.428], [5.616, 3.904, 6.454], [1.379, 6.456, 7.782], [9.254, 5.2, 2.645], [2.757, 0.66, 1.076], [2.857, 7.479, 0.495], [1.232, 5.675, 9.358], [4.478, 7.937, 0.036], [1.232, 8.254, 7.996], [0.069, 8.466, 9.353], [8.131, 3.879, 5.03], [10.058, 6.697, 9.751], [5.152, 9.604, 0.092], [6.949, 3.264, 3.813], [10.133, 5.698, 8.271], [1.37, 8.426, 1.96], [8.792, 7.06, 5.411], [2.573, 1.493, 8.824], [8.19, 0.521, 7.506], [8.61, 9.749, 5.965], [3.735, 0.311, 2.522], [5.947, 6.695, 9.852], [6.341, 6.734, 7.884], [5.966, 4.449, 3.077], [0.664, 3.301, 1.276], [4.686, 5.158, 5.696], [6.771, 2.954, 5.525], [5.392, 0.063, 4.687], [1.925, 1.438, 6.941], [8.989, 9.724, 1.67], [4.833, 7.259, 8.568], [1.703, 8.931, 6.451], [5.568, 1.969, 0.358], [6.179, 5.639, 6.566], [5.72, 6.497, 5.099], [6.438, 6.055, 3.582], [4.66, 0.721, 1.18], [8.473, 8.147, 9.282], [7.694, 4.866, 3.578], [2.196, 9.797, 2.783], [4.232, 0.384, 6.082], [7.704, 6.578, 8.932], [5.252, 3.633, 4.634], [7.728, 7.908, 7.723], [7.353, 4.337, 6.536], [0.301, 9.352, 0.664], [4.857, 5.392, 3.991], [8.457, 0.438, 3.114], [7.475, 7.382, 0.336], [10.088, 8.997, 7.101], [6.044, 8.258, 0.824], [7.556, 5.81, 5.211], [1.579, 7.325, 9.422], [5.687, 10.037, 8.445], [4.473, 8.932, 8.769]], "C": [[5.224, 0.899, 7.295], [2.232, 7.03, 1.826], [7.09, 1.78, 0.688], [9.028, 0.085, 4.529], [2.587, 0.157, 6.224], [9.433, 3.751, 1.663], [5.114, 3.101, 9.516], [9.566, 3.311, 4.607], [9.681, 0.332, 7.224], [9.913, 8.374, 2.004], [2.76, 2.524, 7.665], [8.715, 8.203, 6.476], [0.896, 2.275, 0.118], [0.342, 1.5, 6.912], [2.383, 1.872, 0.148], [1.663, 9.804, 1.238]], "H": [[9.5, 0.665, 2.213], [5.664, 5.668, 0.211], [2.946, 2.767, 0.381], [5.534, 4.167, 2.011], [3.863, 5.616, 3.379], [0.213, 1.425, 0.12], [7.859, 1.691, 7.626], [2.296, 3.485, 7.899], [5.933, 3.811, 9.384], [1.633, 3.689, 1.847], [1.511, 4.129, 3.787], [1.563, 6.172, 1.711], [1.78, 4.806, 9.964], [2.032, 8.032, 5.75], [7.089, 4.449, 0.821], [10.089, 2.425, 7.319], [0.667, 2.835, 9.36], [3.978, 6.602, 8.076], [3.528, 7.821, 4.285], [2.171, 6.099, 6.976], [9.838, 4.487, 7.997], [3.578, 5.284, 6.094], [4.29, 3.716, 9.884]], "Si": [[2.089, 0.8, 4.412], [0.299, 6.361, 4.505], [2.726, 9.645, 8.16], [4.234, 1.833, 4.318], [7.413, 9.981, 0.262], [2.262, 7.474, 3.601], [8.215, 4.638, 8.386], [5.537, 8.515, 5.649], [8.905, 8.55, 3.571], [9.176, 6.736, 1.383], [10.159, 1.605, 5.0], [4.655, 2.625, 7.742], [6.951, 1.605, 2.611], [8.045, 3.408, 0.411], [6.924, 7.639, 2.487], [6.679, 1.021, 6.112]]}}, "structure_relaxed_by_dft": {"cubic_cell_side_angstrom": 10.159, "positions_angstrom": {"B": [[9.125, 3.687, 3.237], [5.247, 0.592, 3.033], [6.01, 8.459, 7.636], [0.61, 4.306, 4.688], [7.452, 9.484, 8.363], [5.61, 3.906, 6.446], [1.186, 6.48, 7.736], [9.204, 5.246, 2.623], [2.747, 0.655, 1.05], [2.863, 7.448, 0.385], [1.007, 5.725, 9.244], [4.48, 7.934, 0.025], [1.176, 8.229, 7.919], [0.12, 8.526, 9.338], [8.142, 3.832, 4.995], [9.999, 6.808, 9.831], [5.185, 9.582, 0.083], [6.927, 3.253, 3.789], [9.726, 5.866, 8.299], [1.378, 8.431, 1.938], [8.838, 6.993, 5.364], [2.564, 1.473, 8.826], [8.201, 0.517, 7.417], [8.509, 9.724, 5.864], [3.804, 0.139, 2.366], [5.87, 6.706, 9.917], [6.426, 6.68, 7.918], [5.965, 4.461, 3.075], [0.663, 3.229, 1.413], [4.7, 5.19, 5.717], [6.767, 2.942, 5.502], [5.354, 0.097, 4.708], [1.96, 1.448, 6.965], [8.951, 9.787, 1.636], [4.89, 7.222, 8.571], [1.739, 8.927, 6.427], [5.52, 2.054, 0.379], [6.207, 5.621, 6.571], [5.738, 6.508, 5.109], [6.462, 6.066, 3.606], [4.672, 0.746, 1.102], [8.54, 8.14, 9.235], [7.707, 4.855, 3.583], [2.294, 9.727, 2.803], [4.277, 0.375, 6.141], [8.014, 6.56, 8.732], [5.241, 3.657, 4.626], [7.796, 7.9, 7.64], [7.353, 4.286, 6.518], [0.325, 9.361, 0.656], [4.871, 5.404, 4.004], [8.416, 0.451, 3.056], [7.493, 7.37, 0.228], [10.12, 9.016, 6.961], [6.083, 8.231, 0.781], [7.578, 5.771, 5.212], [1.571, 7.309, 9.334], [5.731, 10.024, 8.452], [4.499, 8.913, 8.769]], "C": [[5.254, 0.928, 7.356], [2.195, 7.023, 1.71], [7.058, 1.842, 0.689], [9.019, 0.089, 4.472], [2.636, 0.178, 6.249], [9.444, 3.762, 1.729], [5.095, 3.187, 9.543], [9.623, 3.271, 4.667], [9.705, 0.344, 7.174], [9.899, 8.436, 1.972], [2.771, 2.539, 7.688], [8.701, 8.214, 6.349], [0.904, 2.302, 0.174], [0.377, 1.503, 6.933], [2.397, 1.887, 0.152], [1.662, 9.82, 1.232]], "H": [[9.439, 0.734, 2.119], [5.678, 5.651, 0.258], [2.963, 2.783, 0.386], [5.533, 4.211, 1.996], [3.895, 5.667, 3.374], [0.224, 1.443, 0.155], [7.905, 1.699, 7.548], [2.306, 3.503, 7.923], [5.906, 3.914, 9.42], [1.594, 3.495, 2.139], [1.77, 3.982, 4.672], [1.471, 6.21, 1.589], [1.423, 4.747, 9.771], [2.157, 8.03, 5.773], [7.087, 4.525, 0.873], [10.094, 2.441, 7.293], [0.629, 2.883, 9.441], [4.015, 6.599, 8.047], [3.512, 7.694, 4.27], [1.901, 5.984, 6.918], [9.788, 4.557, 8.265], [3.603, 5.36, 6.14], [4.237, 3.799, 9.846]], "Si": [[2.152, 0.731, 4.432], [0.279, 6.242, 4.28], [2.734, 9.621, 8.133], [4.222, 1.875, 4.256], [7.371, 10.11, 0.242], [2.292, 7.371, 3.502], [8.162, 4.487, 8.378], [5.553, 8.517, 5.667], [8.937, 8.602, 3.536], [9.108, 6.779, 1.418], [0.029, 1.532, 4.979], [4.668, 2.666, 7.773], [6.923, 1.623, 2.592], [8.02, 3.462, 0.486], [6.925, 7.595, 2.453], [6.647, 1.041, 6.139]]}}, "run_times": ["melt and quenches on learned NEPs in LAMMPS, and an anneal on PET-MAD-S 1.6, 6 runs (114 to 116 atoms): 7,262 to 12,357 s each on 4 vCPUs (AMD EPYC).", "r²SCAN+rVV10 relaxation in VASP, 6 runs (114 to 116 atoms): 376 to 923 s each on 16 vCPUs (AMD EPYC, Intel Xeon).", "r²SCAN response to a field in VASP, 4 runs (114 to 116 atoms): 656 to 1,694 s each on 16 vCPUs (AMD EPYC, Intel Xeon).", "r²SCAN+rVV10 force constants in VASP, 4 runs (114 to 116 atoms): 464 to 908 s each on 16 vCPUs (AMD EPYC, Intel Xeon).", "r²SCAN+rVV10 elastic constants in VASP, 6 runs (114 to 116 atoms): 858 to 1,117 s each on 16 vCPUs (AMD EPYC, Intel Xeon).", "HSE06 levels in VASP, 4 runs (114 to 116 atoms): 51 to 81 s each on 16 vCPUs (AMD EPYC, Intel Xeon).", "r²SCAN optical spectrum in VASP, 4 runs (114 to 116 atoms): 221 to 435 s each on 16 vCPUs (AMD EPYC, Intel Xeon)."]}